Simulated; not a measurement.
{"formula": "C10H13Cl2NO4", "space_group": "P-1", "property": "orbital make-up of the electronic states", "method": {"name": "r²SCAN+rVV10, with Löwdin's projections of the states", "program": "our DFT code", "known_error": "In our tests on 61 crystals, our DFT code and VASP agreed within 0.05 eV on a centre and 1 point on a share nine times in ten, but another choice of orbitals often changes a share by 10 to 60% of itself, and typically moves a centre by 0.1 eV, or by 0.3 for an early metal's d and 0.7 for a metal's p."}, "notes": ["Our DFT code projects the states on free atoms' orbitals, made orthogonal by Löwdin's method, and our own script averages over energy, so counts and shares are approximate.", "A shell's centre is the mean energy of the middle 80% of its filled states, over all its element's atoms, and its marks are the means around their 10% and 90% points. Its count includes its share of the bonds, so a formally empty shell has one too.", "Energies are from the valence-band top, and states are counted down to −12 eV. A shell may have gaps between its marks, so its centre is a mean and needn't be a level. Weight in a distant band can pull a mark far out, and the centre too.", "The shares of the highest filled and the lowest empty state are means over any states that are degenerate with them. Those within 0.3 eV can differ, since a flatter band nearby can outweigh that state.", "The rest of the states lies in shells that aren't named, such as most elements' outer s, or in no orbital, as between the atoms."], "caution": "Some of these results are doubtful; see the notes after them.", "structure": {"cell": {"a": 8.922, "b": 8.935, "c": 9.341, "alpha": 101.33, "beta": 115.95, "gamma": 109.1}, "sites": [["C", "2i", 0.0434, 0.3324, 0.3171], ["C", "2i", 0.1233, 0.6318, 0.7465], ["C", "2i", 0.2206, 0.893, 0.4438], ["C", "2i", 0.2615, 0.8792, 0.2983], ["C", "2i", 0.2404, 0.3721, 0.0191], ["C", "2i", 0.2764, 0.4919, 0.9306], ["C", "2i", 0.2766, 0.0618, 0.5582], ["C", "2i", 0.346, 0.031, 0.2819], ["C", "2i", 0.3608, 0.2052, 0.5372], ["C", "2i", 0.4001, 0.1957, 0.3952], ["H", "2i", -0.0033, 0.4419, 0.811], ["H", "2i", 0.0301, 0.2401, 0.2105], ["H", "2i", 0.049, 0.277, 0.412], ["H", "2i", 0.1127, 0.5421, 0.6407], ["H", "2i", 0.1506, 0.633, 0.9807], ["H", "2i", 0.1119, 0.2501, 0.9275], ["H", "2i", 0.1748, 0.452, 0.3788], ["H", "2i", 0.2573, 0.7488, 0.8125], ["H", "2i", 0.274, 0.4288, 0.8166], ["H", "2i", 0.2277, 0.432, 0.1241], ["H", "2i", 0.3573, 0.3429, 0.0762], ["H", "2i", 0.4113, 0.609, 1.0193], ["H", "2i", 0.4593, 0.4472, 0.5973], ["O", "2i", 0.1373, 0.7585, 0.4513], ["O", "2i", 0.2111, 0.7295, 0.2031], ["O", "2i", 0.4087, 0.3598, 0.6367], ["O", "2i", 0.4767, 0.3348, 0.3875], ["N", "2i", 0.1278, 0.5485, 0.8708], ["Cl", "2i", 0.2265, 0.0774, 0.7171], ["Cl", "2i", 0.3812, 0.0188, 0.113]], "relaxed_in": "r²SCAN+rVV10", "starting_structure": "a measured one from the Crystallography Open Database"}, "values": {"filled_shells": {"C 2p": {"electrons_per_atom": 2.6, "centre_eV": -5.61, "lower_mark_eV": -9.6, "upper_mark_eV": -2.3}, "H 1s": {"electrons_per_atom": 0.6, "centre_eV": -5.84, "lower_mark_eV": -10.9, "upper_mark_eV": -3.4}, "O 2p": {"electrons_per_atom": 4.6, "centre_eV": -4.29, "lower_mark_eV": -8.3, "upper_mark_eV": -1.2}, "N 2p": {"electrons_per_atom": 3.7, "centre_eV": -7.8, "lower_mark_eV": -11.2, "upper_mark_eV": -4.0}, "Cl 3p": {"electrons_per_atom": 5.0, "centre_eV": -3.59, "lower_mark_eV": -6.7, "upper_mark_eV": -1.7}}, "shares_within_0.3_eV_of_the_valence_band_top_percent": {"C 2p": 51, "O 2p": 25, "Cl 3p": 23, "the rest": 2}, "shares_within_0.3_eV_of_the_conduction_band_bottom_percent": {"C 2p": 52, "O 2p": 44, "Cl 3p": 1, "the rest": 3}, "shares_of_the_highest_filled_state_percent": {"C 2p": 52, "Cl 3p": 24, "O 2p": 21, "the rest": 1}, "shares_of_the_lowest_empty_state_percent": {"C 2p": 50, "O 2p": 45, "H 1s": 1, "the rest": 3}}, "ground_state": {"method": "r²SCAN+rVV10", "program": "our DFT code", "energy_above_hull_meV_per_atom": 259, "magnetic_order": "none"}, "notes_on_the_results": {"notes": ["What a shell has below the lowest energy that is counted, as in the 2s bands of N, O and F, is left out, so its count can be short. That limit may run through a band here, so the marks and centres of H 1s and N 2p may depend on it.", "The remaining notes are on the crystal's structure and ground state.", "The crystal's relaxation moved far from the starting structure.", "Its volume ends 10% smaller than in the measured structure from which it began. The calculation leaves out thermal and zero-point expansion.", "In our tests on crystals of molecules, so narrow a gap in r²SCAN+rVV10 was typically 25 to 40% narrower than HSE06's, which may itself be too narrow."]}, "run_times": {"this_property": ["Our DFT code, r²SCAN+rVV10 single point with density of states (60 atoms, 4×4×4 k-mesh, 448-point k-mesh for the density of states): 2.5 min on 16 vCPUs (AMD EPYC)."]}}